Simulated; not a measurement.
{"formula": "Sr2Ti3O8", "space_group": "C2/m", "property": "Seebeck coefficient against doping and temperature", "of": {"carriers": "electrons"}, "method": {"name": "Boltzmann equation at a constant relaxation time, on HSE06's bands with spin–orbit coupling, as our own script fitted them to its levels and r²SCAN's", "program": "The DFT code and BoltzTraP2 26.3.1", "known_error": "In our only tests with gaps over 1 eV in r²SCAN, on three oxides and TiCoSb, whose gaps reach 2.2 eV, it fell short of all 14 measured coefficients, typically by a third."}, "notes": ["BoltzTraP2 interpolated the bands from 358 k-points that symmetry leaves distinct, and misses further points near the edges by about 1 meV.", "Each mass is that of one parabolic band with as many electrons and the same conductivity or Seebeck coefficient.", "The values without an axis are for grains of all orientations side by side. In so low a symmetry the axes are the conductivity's principal ones, which are found anew at each doping and temperature.", "While one sign of carrier conducts, the coefficient depends on how the relaxation time changes with energy, and not on its length. The second set of values has scattering in proportion to the density of states, which in doped crystals missed measurements by more, nearly always falling short, and sometimes had the wrong sign.", "Doping only moves the Fermi level in the static crystal's bands, which is crude at 10²¹ per cm³. Phonon drag and polarons are left out, and whether the crystal can be so doped or so heated isn't calculated.", "The remaining notes are on the crystal's structure and ground state.", "In a wide-gap oxide of Ti, V, Nb, Ta, Mo or W, the gap in r²SCAN is typically 0 to 15% below the measured edge of absorption, by our tests."], "caution": "Some of these results are doubtful; see the notes after them.", "structure": {"cell": {"a": 11.724, "b": 6.137, "c": 5.12, "beta": 110.07}, "sites": [["Sr", "4i", 0.2758, 0, 0.832], ["Ti", "2a", 0, 0, 0], ["Ti", "4h", 0, 0.2652, 0.5], ["O", "4i", 0.0947, 0, 0.3994], ["O", "4i", 0.3988, 0, 0.5316], ["O", "8j", 0.0961, 0.2176, 0.8861]], "relaxed_in": "r²SCAN", "starting_structure": "a calculated one, made by putting other elements into a structure from the Materials Project or the Crystallography Open Database and relaxing it with the learned potential PET-OMat"}, "values": {"net_doping_per_cm3": [1e+18, 1e+19, 1e+20, 1e+21], "seebeck_coefficient_microvolt_per_K": {"300 K": [-706, -508, -311, -126], "600 K": [-777, -579, -381, -187], "900 K": [-813, -614, -416, -219]}, "seebeck_coefficient_with_scattering_by_density_of_states_microvolt_per_K": {"300 K": [-657, -459, -265, -99], "600 K": [-754, -556, -359, -175], "900 K": [-804, -605, -407, -215]}, "seebeck_coefficient_by_axis_microvolt_per_K": {"best conducting": {"300 K": [-714, -516, -319, -136], "600 K": [-790, -591, -393, -199], "900 K": [-822, -624, -426, -228]}, "second": {"300 K": [-691, -492, -295, -102], "600 K": [-748, -550, -351, -154], "900 K": [-787, -588, -390, -194]}, "third": {"300 K": [-693, -494, -298, -111], "600 K": [-748, -549, -351, -151], "900 K": [-774, -575, -377, -176]}}, "conductivity_over_relaxation_time_1e18_per_ohm_m_s": {"300 K": [0.012, 0.12, 1.2, 11], "600 K": [0.0098, 0.098, 0.97, 9.1], "900 K": [0.0086, 0.086, 0.85, 8.1]}, "conductivity_over_relaxation_time_by_axis_1e18_per_ohm_m_s": {"best conducting": {"300 K": [0.024, 0.24, 2.3, 22], "600 K": [0.021, 0.21, 2.1, 20], "900 K": [0.019, 0.19, 1.9, 19]}, "second": {"300 K": [0.0097, 0.096, 0.95, 7.7], "600 K": [0.0065, 0.065, 0.64, 5.4], "900 K": [0.0049, 0.049, 0.49, 4.4]}, "third": {"300 K": [0.0031, 0.031, 0.3, 2.5], "600 K": [0.0021, 0.021, 0.21, 1.8], "900 K": [0.0016, 0.016, 0.16, 1.4]}}, "fermi_level_above_the_conduction_band_bottom_eV": {"300 K": [-0.15, -0.09, -0.03, 0.05], "600 K": [-0.36, -0.24, -0.12, 0.02], "900 K": [-0.58, -0.4, -0.22, -0.03]}, "conductivity_mass_in_electron_masses": {"300 K": [2.3, 2.3, 2.3, 2.6], "600 K": [2.9, 2.9, 2.9, 3.1], "900 K": [3.3, 3.3, 3.3, 3.5]}, "seebeck_mass_in_electron_masses": {"300 K": [5.2, 5.2, 5.2, 4.8], "600 K": [4.5, 4.5, 4.5, 4.3], "900 K": [3.9, 3.9, 3.9, 3.8]}, "highest_power_factor_over_relaxation_time_1e10_W_per_m_K2_s": {"300 K": 18, "600 K": 32, "900 K": 39}, "doping_at_that_power_factor_per_cm3": {"300 K": 6e+20, "600 K": 1e+21, "900 K": 1e+21}, "seebeck_coefficient_at_that_power_factor_microvolt_per_K": {"300 K": -167, "600 K": -187, "900 K": -219}, "gap_of_these_bands_eV": 4.49}, "ground_state": {"method": "r²SCAN", "program": "dft", "energy_above_hull_meV_per_atom": 46, "magnetic_order": "none"}, "notes_on_the_results": {"notes": ["The bands are r²SCAN's, corrected by a fit to HSE06's own levels at 42 k-points. Near the edges the fit misses a point that is left out of it by about 6 meV, on average.", "The bands have a gap of 4.49 eV, against a gap of 3.25 eV in r²SCAN with spin–orbit coupling.", "Within 0.3 eV of their bottom, the conduction bands have minima at a point near k = (0.01, 0.13, −0.5) (2 valleys) and at Γ (one valley). Here k is in the reciprocal axes of the conventional cell. Valleys with a barrier of under 15 meV between them count as one.", "The highest power factor is sought among the dopings of 10¹⁷ to 10²¹ per cm³ that give the coefficient the carriers' own sign, and leave the Fermi level within 0.5 eV of the gap. At 600 and 900 K it is still rising at one of those limits."]}, "run_times": {"this_property": ["r²SCAN+SOC single point with band energies, 8 runs (13 atoms, 60 k-points): from 9 s (bands at 12 k-points) to 27 s (bands at 94 k-points) on 16 vCPUs (AMD EPYC), summing to 2.5 min.", "Gaussian-process model of a hybrid's correction to the bands, 3 runs: 2 to 3 s each on 4 vCPUs, summing to 8 s.", "HSE06+SOC single point with band energies, 2 runs (13 atoms, 30 k-points, light settings): 61 s (bands at 12 k-points) and 72 s (bands at 18 k-points) on 16 vCPUs (AMD EPYC).", "BoltzTraP2, band interpolation and Boltzmann transport (13 atoms, 15 bands, 358 irreducible k-points): 8 s on 4 vCPUs (Intel Xeon).", "BoltzTraP2, band interpolation and search for valleys (13 atoms, 15 bands, 358 irreducible k-points): 3 s on 4 vCPUs (Intel Xeon).", "Together these used 76 vCPU-minutes."]}}